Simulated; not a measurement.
{"material": "amorphous SiO₂/largely crystalline HfO₂ with an oxide layer of 75% Cs and 25% Mg", "family": "dipole layers between amorphous silica and largely crystalline hafnia", "design": {"dopant": "Cs", "codopant": "Mg", "share": 25}, "added_cations_1e14_per_cm2": {"Cs": 5.44, "Mg": 1.81}, "method": "Learned potentials made this structure. NEP89 quenched the two films, and PET-MAD relaxed them, and then, with every mass set to 25 u, melted the middle of the stack at 5000 K, held it at 3200 K for 4.5 ps, cooled it to 1400 K in 9 ps and then to 100 K, and relaxed it. r²SCAN at 500 eV (PAW, Γ point, dipole correction) then relaxed it for up to 12 steps, towards 0.12 eV/Å. Atoms tagged 0 stayed where the potentials put them, and those tagged 2 moved as one body. The undoped stacks' and crystalline oxides' values were calculated beforehand in the DFT code, with the same PAW files. A threshold shift is the vacuum step of a blank, which is the same stack with a layer of HfO₂, less this stack's.", "check_against_measurements": "This method missed its check: for six elements, differences between mean shifts were 0.32 V off, where 0.25 was allowed and predicting no change gives 0.44. That supports a large change's direction, and not its size. The other quantities are unchecked. No measured shift was compared for Cs.", "limits": "There is no silicon channel, gate metal or fixed charge, and the layer was put at the interface by hand. The potentials have no explicit long-range electrostatics. PET-MAD's energies favour large dipoles more than r²SCAN's do, so it probably exaggerates differences between layers. The slab's free faces can set its gap. The melt's height is fixed by an assumed volume for each oxide, which the added thickness mostly repeats.", "note": "This is one small glass. Its step scatters from glass to glass by 0.6 to 1.2 V, depending on the layer, so only the mean of many is a prediction. A state's shares are as the DFT code divides it among the atoms, and another division would give other shares.", "zero_of_the_shifts": "The blank only adds HfO₂ to HfO₂, which should shift nothing, yet its vacuum step lies 0.26 ± 0.05 V from that of the stack with no layer, for an unknown cause. So the zero of these shifts is unsure by about that much, and those from the blank were mostly more negative than the measured ones.", "threshold_shift_of_all_cells_V": {"mean": -1.752, "standard_error": 0.116, "cells": 122, "mean_from_the_stack_with_no_layer": -1.481}, "r2SCAN": {"vacuum_step_hafnia_less_silica_eV": 2.074, "slab_gap_eV": 1.963, "highest_filled_state_shares": {"O": 0.96, "Si": 0.0, "Hf": 0.04, "Cs": 0.0, "Mg": 0.0}, "lowest_empty_state_shares": {"O": 0.67, "Si": 0.25, "Hf": 0.0, "Cs": 0.04, "Mg": 0.05}, "threshold_shift_V": -3.754, "largest_force_left_eV_per_angstrom": 0.223, "dopants": {"Cs": {"effective_coordination_number": 4.5, "oxygen_bond_angstrom": 2.972, "share_of_its_oxygens_on_Si": 0.3, "share_of_its_oxygens_on_Hf": 0.7}, "Mg": {"effective_coordination_number": 3.41, "oxygen_bond_angstrom": 1.945, "share_of_its_oxygens_on_Si": 0.62, "share_of_its_oxygens_on_Hf": 0.38}}, "Si_O_Si_bridges": 46, "oxygens_on_one_Si": 4, "O_O_bonds": 0}, "structure_from_the_learned_potentials": {"cell_angstrom": [10.5, 10.5, 30.0], "elements": "O O Si O O Si O Si Si O O O Si O O O O O O O O O O Si O O O O O Si Si O Si Si O O O O Si O O O O Si Si O Si Si Si O O Si Si O Si O O O Si O O O Si O Si O O Si O O O Si O O Hf O O O Hf O Hf O O O O O O Hf O O Hf O O O O O Hf O Hf O Hf O Hf O Hf Hf O Hf Hf Hf O Hf O O Hf O O Hf O Hf O Hf O O O O O O O O Hf Hf O Hf O O O O Hf O Hf O O O Cs O O O Cs Cs Cs O O Mg Cs Mg Cs", "tags": "1011100100000111101111000110011001011110001000101000001011010010000110101212212112111221121111211222112222122221212121221122122111121112222112121111111111111", "positions_angstrom": [[6.805, 7.792, 11.556], [4.267, 9.809, 8.803], [1.912, 1.374, 11.791], [9.187, 1.627, 14.15], [0.297, 1.514, 11.92], [1.011, 0.326, 6.756], [6.202, 9.382, 6.883], [7.611, 8.856, 12.627], [4.406, 6.244, 7.224], [1.91, 1.123, 5.654], [3.037, 5.492, 7.615], [6.726, 3.792, 5.195], [10.164, 8.204, 6.643], [1.225, 6.644, 9.791], [8.51, 8.01, 13.62], [2.411, 0.076, 12.691], [8.601, 2.951, 11.761], [7.624, 4.59, 7.613], [2.586, 9.094, 10.551], [6.826, 10.131, 13.136], [2.447, 5.273, 13.566], [2.463, 1.103, 10.258], [8.337, 10.475, 7.873], [10.288, 6.881, 9.184], [7.386, 8.302, 8.922], [2.076, 4.073, 9.399], [8.682, 9.232, 11.33], [5.408, 3.419, 7.477], [9.9, 5.67, 8.178], [3.353, 9.412, 11.976], [5.851, 0.714, 12.291], [10.489, 1.35, 7.461], [3.357, 1.663, 6.181], [1.902, 5.321, 10.387], [8.288, 2.269, 6.541], [0.875, 4.757, 11.503], [3.127, 5.973, 11.249], [0.171, 3.595, 13.583], [7.906, 8.103, 10.395], [9.252, 4.658, 5.691], [2.946, 2.609, 7.462], [0.332, 9.541, 6.03], [4.773, 10.104, 11.684], [2.288, 4.052, 7.79], [7.985, 3.82, 6.223], [8.599, 2.178, 9.177], [7.672, 2.502, 10.475], [4.647, 9.438, 7.262], [2.778, 10.23, 9.365], [0.233, 6.815, 6.008], [1.908, 10.267, 7.98], [6.268, 4.406, 8.466], [8.918, 1.454, 7.779], [4.84, 5.424, 5.859], [1.513, 4.09, 12.844], [10.433, 8.205, 8.257], [1.094, 7.34, 12.776], [6.657, 3.751, 9.933], [7.622, 9.087, 7.536], [9.166, 6.988, 10.388], [4.16, 0.255, 6.409], [5.475, 5.844, 8.433], [9.722, 2.362, 12.875], [4.175, 7.852, 7.015], [10.364, 5.351, 6.646], [8.543, 8.26, 6.483], [1.026, 4.237, 6.789], [2.529, 6.706, 12.632], [3.531, 8.005, 12.841], [4.233, 2.712, 5.265], [6.731, 1.275, 10.979], [5.255, 3.833, 5.88], [7.796, 4.791, 19.337], [6.647, 0.743, 24.745], [6.823, 2.867, 18.156], [6.65, 4.243, 24.755], [1.396, 0.741, 24.745], [9.143, 7.826, 17.379], [2.691, 9.484, 24.376], [9.686, 0.883, 17.108], [6.756, 5.926, 20.614], [9.417, 2.491, 22.986], [5.633, 0.513, 21.098], [9.712, 4.025, 17.174], [3.492, 2.5, 19.354], [9.089, 7.743, 24.797], [6.695, 5.99, 22.793], [4.164, 4.498, 19.464], [5.215, 4.0, 17.848], [6.692, 9.493, 22.788], [1.469, 6.045, 20.665], [3.139, 9.523, 19.109], [2.655, 4.355, 20.888], [5.492, 7.735, 21.201], [6.696, 2.5, 22.791], [0.476, 9.49, 19.022], [9.711, 4.077, 19.131], [1.444, 5.987, 22.793], [2.694, 2.487, 24.379], [6.648, 7.744, 24.746], [6.859, 9.367, 20.657], [5.695, 1.274, 18.209], [7.943, 9.49, 24.372], [4.164, 9.486, 22.986], [0.03, 0.741, 23.272], [7.944, 2.489, 24.376], [5.419, 4.406, 21.045], [7.944, 5.99, 24.378], [2.693, 5.985, 24.381], [0.029, 7.74, 23.272], [3.837, 7.737, 24.803], [4.382, 0.611, 19.57], [3.842, 4.236, 24.805], [0.665, 2.501, 19.086], [5.278, 7.738, 23.275], [0.254, 7.813, 21.131], [4.166, 5.988, 22.992], [9.855, 0.836, 19.037], [1.396, 7.737, 24.748], [0.033, 4.24, 23.276], [5.621, 9.222, 19.109], [1.656, 9.538, 20.692], [9.088, 0.738, 24.797], [9.415, 9.491, 22.98], [0.043, 6.066, 19.174], [3.836, 0.732, 24.799], [1.446, 2.497, 22.792], [2.909, 6.129, 19.028], [0.164, 4.261, 21.098], [0.297, 0.732, 21.082], [4.163, 7.782, 19.598], [5.283, 4.24, 23.279], [8.497, 2.332, 19.288], [1.825, 2.483, 20.721], [2.84, 0.706, 21.008], [4.169, 2.49, 22.992], [1.442, 9.488, 22.789], [9.092, 4.238, 24.799], [5.278, 0.738, 23.273], [7.967, 7.553, 20.44], [9.564, 8.003, 19.22], [1.399, 4.24, 24.754], [2.752, 7.753, 21.004], [9.416, 5.99, 22.989], [4.004, 2.198, 15.889], [7.286, 2.759, 16.327], [5.468, 6.267, 19.122], [2.455, 2.806, 12.435], [7.143, 9.896, 16.514], [0.992, 6.055, 16.459], [5.688, 4.576, 12.735], [5.27, 1.835, 13.189], [8.439, 9.919, 19.577], [9.862, 7.556, 12.293], [0.252, 9.634, 15.284], [9.176, 2.445, 16.053], [7.198, 5.984, 16.526]]}, "structure_after_r2SCAN": {"cell_angstrom": [10.5, 10.5, 30.0], "elements": "O O Si O O Si O Si Si O O O Si O O O O O O O O O O Si O O O O O Si Si O Si Si O O O O Si O O O O Si Si O Si Si Si O O Si Si O Si O O O Si O O O Si O Si O O Si O O O Si O O Hf O O O Hf O Hf O O O O O O Hf O O Hf O O O O O Hf O Hf O Hf O Hf O Hf Hf O Hf Hf Hf O Hf O O Hf O O Hf O Hf O Hf O O O O O O O O Hf Hf O Hf O O O O Hf O Hf O O O Cs O O O Cs Cs Cs O O Mg Cs Mg Cs", "tags": "1011100100000111101111000110011001011110001000101000001011010010000110101212212112111221121111211222112222122221212121221122122111121112222112121111111111111", "positions_angstrom": [[6.891, 7.85, 11.601], [4.267, 9.809, 8.803], [1.844, 1.282, 11.833], [8.826, 1.818, 14.061], [0.222, 1.383, 12.039], [1.011, 0.326, 6.756], [6.202, 9.382, 6.883], [7.666, 8.997, 12.605], [4.406, 6.244, 7.224], [1.91, 1.123, 5.654], [3.037, 5.492, 7.615], [6.726, 3.792, 5.195], [10.164, 8.204, 6.643], [1.236, 6.591, 9.737], [8.693, 8.324, 13.591], [2.372, -0.046, 12.666], [8.642, 2.992, 11.668], [7.624, 4.59, 7.613], [2.564, 9.015, 10.506], [6.762, 10.206, 13.057], [2.439, 5.212, 13.538], [2.365, 1.033, 10.275], [8.337, 10.475, 7.873], [10.288, 6.881, 9.184], [7.386, 8.302, 8.922], [2.076, 4.043, 9.381], [8.68, 9.378, 11.225], [5.408, 3.419, 7.477], [9.9, 5.67, 8.178], [3.344, 9.321, 11.94], [5.743, 0.706, 12.195], [10.489, 1.35, 7.461], [3.357, 1.663, 6.181], [1.898, 5.282, 10.388], [8.288, 2.269, 6.541], [0.875, 4.681, 11.473], [3.145, 5.904, 11.213], [0.156, 3.542, 13.565], [7.938, 8.144, 10.401], [9.252, 4.658, 5.691], [2.946, 2.609, 7.462], [0.332, 9.541, 6.03], [4.731, 10.049, 11.563], [2.288, 4.052, 7.79], [7.985, 3.82, 6.223], [8.599, 2.178, 9.177], [7.65, 2.53, 10.458], [4.647, 9.438, 7.262], [2.763, 10.196, 9.38], [0.233, 6.815, 6.008], [1.908, 10.267, 7.98], [6.268, 4.406, 8.466], [8.918, 1.454, 7.779], [4.84, 5.424, 5.859], [1.5, 4.035, 12.825], [10.433, 8.205, 8.257], [1.155, 7.291, 12.654], [6.66, 3.778, 9.916], [7.622, 9.087, 7.536], [9.218, 7.077, 10.398], [4.16, 0.255, 6.409], [5.475, 5.844, 8.433], [9.654, 2.375, 12.868], [4.175, 7.852, 7.015], [10.364, 5.351, 6.646], [8.543, 8.26, 6.483], [1.026, 4.237, 6.789], [2.58, 6.629, 12.606], [3.588, 7.934, 12.804], [4.233, 2.712, 5.265], [6.677, 1.326, 10.944], [5.255, 3.833, 5.88], [6.943, 4.723, 19.079], [5.81, 0.67, 24.511], [6.015, 2.865, 17.91], [5.813, 4.17, 24.52], [0.559, 0.668, 24.511], [8.446, 7.818, 17.164], [1.854, 9.41, 24.142], [8.932, 0.79, 16.975], [5.904, 5.85, 20.404], [8.58, 2.418, 22.752], [4.803, 0.434, 20.833], [8.967, 4.01, 16.976], [2.666, 2.427, 19.081], [8.252, 7.67, 24.563], [5.858, 5.916, 22.559], [3.331, 4.423, 19.204], [4.383, 3.959, 17.539], [5.855, 9.42, 22.554], [0.651, 5.978, 20.442], [2.305, 9.446, 18.818], [1.837, 4.292, 20.629], [4.665, 7.653, 20.952], [5.859, 2.426, 22.557], [-0.344, 9.456, 18.824], [8.889, 4.043, 18.943], [0.607, 5.914, 22.559], [1.857, 2.414, 24.145], [5.811, 7.671, 24.512], [6.01, 9.28, 20.44], [4.915, 1.247, 17.964], [7.106, 9.416, 24.137], [3.327, 9.412, 22.752], [-0.807, 0.668, 23.037], [7.107, 2.416, 24.141], [4.586, 4.312, 20.766], [7.107, 5.917, 24.144], [1.856, 5.912, 24.146], [-0.808, 7.667, 23.038], [3.0, 7.664, 24.569], [3.574, 0.542, 19.305], [3.005, 4.162, 24.571], [-0.189, 2.455, 18.908], [4.441, 7.664, 23.041], [-0.568, 7.752, 20.887], [3.329, 5.914, 22.758], [9.002, 0.789, 18.93], [0.559, 7.664, 24.514], [-0.804, 4.167, 23.042], [4.799, 9.148, 18.851], [0.852, 9.474, 20.478], [8.251, 0.664, 24.562], [8.578, 9.418, 22.746], [-0.78, 6.01, 18.956], [2.999, 0.659, 24.564], [0.609, 2.424, 22.558], [2.074, 6.068, 18.769], [-0.668, 4.217, 20.86], [-0.513, 0.674, 20.856], [3.333, 7.712, 19.358], [4.446, 4.166, 23.045], [7.646, 2.29, 19.051], [1.021, 2.414, 20.502], [2.038, 0.632, 20.744], [3.332, 2.417, 22.758], [0.605, 9.415, 22.555], [8.255, 4.165, 24.565], [4.441, 0.664, 23.039], [7.111, 7.458, 20.13], [8.764, 7.946, 19.039], [0.562, 4.167, 24.519], [1.936, 7.691, 20.762], [8.579, 5.917, 22.755], [3.348, 2.102, 15.624], [6.566, 2.716, 16.086], [4.629, 6.189, 18.889], [2.387, 2.715, 12.428], [6.483, 9.909, 16.315], [0.256, 5.899, 16.237], [6.305, 4.106, 13.554], [5.033, 1.752, 13.082], [7.612, 9.855, 19.409], [10.064, 8.074, 12.266], [0.155, 9.551, 15.959], [8.504, 2.38, 15.988], [6.332, 6.164, 16.567]]}, "run_times": ["melt and quench of 2 cells with the learned potential PET-MAD, 64 runs (157 atoms): 2,923 to 5,324 s each on 4 vCPUs (AMD EPYC, Intel Xeon).", "r²SCAN relaxation, 126 runs (157 atoms): 111 to 1,093 s each on 16 vCPUs (AMD EPYC, Intel Xeon).", "HSE06 single point, 4 runs (157 atoms): 379 to 848 s each on 16 vCPUs (AMD EPYC, Intel Xeon)."]}